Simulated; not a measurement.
{"formula": "LaCoGe2", "space_group": "Cmcm", "property": "relaxed structure and formation energy", "method": {"name": "r²SCAN", "program": "dft", "known_error": "On magnetic metals in our tests, it missed measured formation enthalpies by 0.08 eV per atom and volumes by 2% on average."}, "notes": ["A learned potential took the relaxation's first steps, and DFT finished it. No distortion of lower symmetry was looked for, except any that an order of spins or orbitals brings, so the crystal may be unstable against one.", "The hull is built from a list of measured and predicted phases of these elements, in the same method. Most of those were relaxed by a learned potential and then loosely by DFT, which in a few left the potential's cell as it was.", "In our tests the cohesive energies of 22 transition metals missed by 0.4 eV per atom on average, and a compound carries its elements' errors in proportion.", "The states at the Fermi level are averaged over about 0.1 eV.", "A label such as Ge1 counts that element's sites, in the structure's order.", "The formation energy is relative to double hcp La, ferromagnetic fcc Co (lower in r²SCAN than its usual form) and diamond Ge.", "Our list of phases has no other structure of this formula, so none was compared.", "r²SCAN puts the magnetic metals Cr, Fe and Co too low in energy beside many of their compounds, so one that has been made can seem unstable, most of all where that element is among its competing phases. In our tests, the formation energies of CoSb, Co₂P, Zr₂Co, HfCo₂, FeGe, FeSi and Cr₃Si lay about 0.1 to 0.2 eV per atom above measured ones, but those of Pt's alloys with Cr or Fe (CrPt₃, FePt, FePt₃ and Fe₃Pt) lay about as far below."], "caution": "Some of these results are doubtful; see the notes after them.", "values": {"formation_energy_eV_per_atom": -0.655, "energy_above_hull_meV_per_atom": 0, "cohesive_energy_eV_per_atom": 4.76, "band_gap_eV": 0.0, "states_at_fermi_level_per_eV_per_atom": 0.34, "unenhanced_sommerfeld_coefficient_mJ_per_K2_per_mol_of_atoms": 0.79, "density_g_per_cm3": 7.34, "volume_Å3_per_atom": 19.4, "magnetic_order": "antiferromagnetic", "kind_of_order_is_decided_in_this_method": true, "net_moment_μB_per_formula_unit": 0.0, "dimensions_of_bonding": 3, "is_polar": false, "nearest_neighbours_Å": {"Co–Ge": 2.33, "La–Ge": 3.18}, "neighbours": {"La": "10 Ge (2 at 3.18, 6 at 3.22 and 2 at 3.40 Å) and 4 Co at 3.25 Å", "Co": "5 Ge (1 at 2.33, 2 at 2.42 and 2 at 2.46 Å) and 4 La at 3.25 Å", "Ge1": "1 Co at 2.33 Å, 2 Ge at 2.59 Å and 6 La (4 at 3.22 and 2 at 3.40 Å)", "Ge2": "4 Co (2 at 2.42 and 2 at 2.46 Å), 4 Ge at 3.02 Å and 4 La (2 at 3.18 and 2 at 3.22 Å)"}, "shortest_distances_of_other_pairs_Å": {"Co–Co": 3.84}, "lowest_mixture_of_other_formulas": [{"formula": "LaCo2Ge2", "space_group": "I4/mmm", "share_of_atoms": 0.536, "formation_energy_eV_per_atom": -0.537, "structure_is_from": "the Materials Project"}, {"formula": "La3Ge5", "space_group": "Fdd2", "share_of_atoms": 0.286, "formation_energy_eV_per_atom": -0.855, "structure_is_from": "the Materials Project"}, {"formula": "LaCoGe3", "space_group": "I4mm", "share_of_atoms": 0.179, "formation_energy_eV_per_atom": -0.569, "structure_is_from": "the Materials Project"}], "energy_above_that_mixture_meV_per_atom": -22}, "structure": {"cell": {"a": 4.322, "b": 17.032, "c": 4.217}, "sites": [["La", "4c", 0, 0.11, 0.25], ["Co", "4c", 0, 0.3194, 0.25], ["Ge", "4c", 0, 0.4561, 0.25], ["Ge", "4c", 0, 0.7499, 0.25]], "relaxed_in": "r²SCAN", "before_relaxation": {"source": "a calculated one from the Materials Project", "space_group": "Cmcm", "cell": {"a": 4.315, "b": 16.768, "c": 4.239}, "sites": [["La", "4c", 0, 0.1097, 0.25], ["Co", "4c", 0, 0.317, 0.25], ["Ge", "4c", 0, 0.4543, 0.25], ["Ge", "4c", 0, 0.7496, 0.25]]}}, "notes_on_the_results": {"notes": ["The relaxed crystal is itself among the listed phases, one from the Materials Project, and the Materials Project or the COD lists a sample in its space group.", "Only some starts reach its moments, and DFT often gives such a metal moments that the real one lacks, so this one's may not be real.", "In its magnetic order, a distortion strains the crystal by up to 0.3%, which is averaged out in the structure that is given."]}, "run_times": {"relaxation_and_ground_state": ["r²SCAN single point, 19 runs: from 12 s (8 atoms, 224 k-points, light settings) to 3.5 min (16 atoms, 144 k-points, spin-polarised, light settings) on 4 vCPUs, summing to 30 min.", "r²SCAN single point (8 atoms, 540 k-points): 3 s on one H100 GPU.", "r²SCAN single point, 4 runs (16 atoms, spin-polarised): from 14 s (120 k-points, light settings) to 2.1 min (280 k-points) on 16 vCPUs, summing to 4.3 min.", "r²SCAN relaxation (8 atoms, 280 k-points, 5 steps): 52 s on 4 vCPUs (Intel Xeon 6975P-C).", "r²SCAN relaxation (16 atoms, 147 k-points, spin-polarised, 6 steps): 49 s on one H100 GPU.", "r²SCAN single point with band energies (16 atoms, 280 k-points, bands at 412 k-points, spin-polarised): 41 s on one H100 GPU.", "Together these used 3.2 vCPU-hours and 93 s of an H100."]}}